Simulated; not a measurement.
{"defect": "C in place of O", "place": "9.2 Å from the electrode's outer plane at interface 1, in the amorphous HfO₂", "stack": "amorphous HfO₂ between Ru(0001) electrodes", "series": ["C in place of O, in a stack of amorphous HfO₂ between Ru(0001) electrodes, by its depth", "Impurities in place of O in the middle of the oxide, in a stack of amorphous HfO₂ between Ru(0001) electrodes, by the element", "C in place of O in the middle of the oxide, for amorphous HfO₂ between electrodes, by the electrode"], "model": "The clean cell has 204 atoms and an area of 95 Å², with sides of 9.8 and 9.8 Å. It repeats the electrode and the oxide with no vacuum, so it's a shorted capacitor with two interfaces, whose outer planes of metal are 19.0 Å apart. The electrode is 5 atomic planes of hcp Ru(0001). It has r²SCAN's lattice. The oxide has its exact formula, with no further oxygen for the electrode. So thin a glass lies partly in layers along the electrodes. The learned potential PET-MAD melted the oxide and cooled it over 19 ps to its bulk's density, with springs that kept the electrode whole and the layers from mixing. r²SCAN took the lowest of 2 such stacks, tried 14 local disturbances on it (none of the last round lowered it by over 0.06 eV), and relaxed its atoms and period. It is one model, and a real interface has many structures. A barrier comes from a straight line through the oxide's inner potentials, extended towards the metal, though in a glass they can bend. ", "method": "Plane-wave PAW DFT, with waves that fade out about a cutoff of 510 eV and end at 561, a shifted 2×2×1 k-mesh and 0.2 eV of Gaussian smearing, extrapolated to none. The meta-GGA r²SCAN and the screened hybrid HSE06 each relaxed all the atoms, and the meta-GGA LAK is a single point on r²SCAN's structures. Each functional's last run had a search for lower electronic states, and a free spin unless a note says otherwise. A hybrid gives the oxide the widest gap of these, and is the least suited to the metal. The learned potential PET-MAD relaxed 38 starts at this site. r²SCAN relaxed 3 of the resulting forms, and then the lowest with its ions moved as for a higher and a lower charge. HSE06 began from r²SCAN's lowest, from any near rival of another charge, and with those moves if a level lay near the Fermi level. Before r²SCAN's lowest form was chosen, another learned potential relaxed 64 distortions of the best so far, and r²SCAN relaxed 3 of the new forms that it gave. The lattice is the clean stack's. Every formation energy includes r²SCAN's step to a 4×4×1 mesh, which is +0.00 eV. The oxide's band edges are its bulk's in the same functional, lined up by the potential at its inner atoms. A glass's lie in the tails of its bands. The cell is neutral, so any charge on the defect comes from the electrodes, whose Fermi level sets it. Every value is for this cell's 10.5 × 10¹³ defects per cm², with no correction to a lone defect. Inside the oxide that density favours smaller charges, lowers a positive defect's levels and raises a negative one's. No value has vibrations or temperature.", "known_errors": "Against 10 measured barriers for electrons, in stacks with stoichiometric interfaces, HSE06 was 1.34 eV off on average (42% of their size), mostly too low. That failed our check, as it did no better between like cases than predicting no change. Against 8 measured barriers for electrons, in stacks with oxidised interfaces, HSE06 was 0.80 eV off on average (25% of their size), mostly too low. That failed our check, as it did no better between like cases than predicting no change. A defect's shift of the barrier had the measured sign in 9 of 9 cases in HSE06, as a median over sites, though 7 of those medians were under 0.1 eV. No formation energy or size of a shift was checked. Where this model's barriers differ from a real gate's, a defect inside the oxide can take another charge there, and its energy differs by about its charge times that. In r²SCAN, doubling the cell's area (at one k-point) lowered the formation energies of charged defects inside the oxide by 0.07 to 0.21 eV in HfO₂ (four cases, averaging 3.5% of their mean size) and by 0.4 to 0.5 eV in SiO₂ (three, 23%). It moved two in amorphous Al₂O₃ by −0.1 and +0.7 eV, the second of which had rebuilt the small cell's glass, and two at an interface by up to 0.06 eV. A harder search, from other random starts, agreed within 0.02 eV in 22 of 23 sampled cases, and lowered one O vacancy in a glass by 1.4 eV (23%). Both used only PET-MAD. Further starts from another learned potential lowered 5 of 50 cases by over 0.1 eV, by a median of 0.4 eV (19%) and up to 4.8, and the method says whether this case had those. No search annealed, so a lower form can still be missed, above all in a glass.", "notes": ["In HSE06 and r²SCAN the bonding also changed over 5 Å from the defect (5 bonds), which is particular to this model, and the bands' shifts include that dipole. Atoms there moved by up to 0.9 Å, so in another cell the energy could differ by half an eV or more.", "In LAK charge +2 is only 0.01 eV higher.", "In r²SCAN charge +3 is as low, within 0.01 eV, and may well be the lower for a lone defect.", "By a continuum model that is good to about a factor of two, with a charge of +3 its periodic copies raise the formation energy by roughly 0.6 eV, against a lone defect's between the same electrodes.", "By a continuum model that is good to about a factor of two, with a charge of +2 its periodic copies raise the formation energy by roughly 0.3 eV, against a lone defect's between the same electrodes.", "With a free spin HSE06 makes a false magnet of this electrode (0.26 μB on its average atom), which its values here include.", "In HSE06 and LAK the spins of far atoms differ from the clean stack's, which adds noise to that energy.", "3 of HSE06's relaxations gave no result."], "conventions": "A formation energy exchanges atoms with graphite and O₂ molecules. A solid element has its r²SCAN structure and no spin. Edges and peaks count from the Fermi level, and the near atoms' places from the defect, with z rising through the oxide from interface 1 to 2. The barrier runs from the Fermi level to the oxide's conduction edge, and HSE06's is for its own relaxed stack. The bands' shift fades towards a far electrode because the two are shorted. A peak is one in the density of Kohn–Sham states on the oxide's atoms near the defect, between −5 and +2.8 eV, and isn't a charge transition level. An orbital of both spins that lay wholly on those atoms would count as two states. The defect's charge state counts from the clean site, and is inferred from the count of electrons, the spin and the electrode's gain of Bader electrons, where those agree. Other charge states are given if they were found within 0.7 eV in r²SCAN, or 0.35 in HSE06. The electrode's gain is a tenth to four fifths of the charge, since the oxide's polarisation offsets part of it, and its outer layer can take part.", "the_site_in_the_clean_stack_in_r²SCAN": [{"atom": "O199", "bonds_angstrom": ["Hf 1.98", "Hf 2.12", "Hf 2.51"], "bader_charge": -1.33}], "formation_energy_eV": {"HSE06": 6.37, "LAK": 7.36, "r²SCAN": 7.01}, "inferred_charge_state": {"HSE06": "+3", "LAK": "+3", "r²SCAN": "+2"}, "other_charge_states_found_eV_higher": {"HSE06": {"+2": 0.13}, "LAK": {"+2": 0.01}, "r²SCAN": {"+3": 0.01}}, "electron_barrier_of_the_clean_interface_eV": {"r²SCAN": 1.87}, "agreement_of_the_functionals": {"formation_energy": "the same sign in all, with a spread of 0.99 eV, or 14% of its mean size"}, "relaxed_structure": {"HSE06": {"place": "9.3 Å from the electrode's outer plane at interface 2, in the amorphous HfO₂", "bonds_angstrom": {"C205": {"O128": 1.36, "O106": 1.38, "Hf83": 2.31}}, "new_bonds_between_host_atoms_angstrom": {"Hf83–O123": 2.15, "O113–Hf160": 2.25, "O116–Hf185": 2.12, "O130–Hf164": 2.16, "Hf138–O143": 2.19}, "broken_bonds_angstrom": {"Ru71–O183": 2.81, "O89–Hf157": 2.92, "Hf94–O116": 3.13, "Hf98–O143": 3.59, "O113–Hf146": 3.85, "Hf115–O178": 3.04, "O123–Hf185": 3.39, "O128–Hf129": 3.52, "O143–Hf182": 3.81, "Hf144–O147": 3.15}, "largest_move_of_a_host_atom_angstrom": {"within 5 Å": 1.49, "beyond": 0.87}, "near_atoms_angstrom": {"C205": [0.0, 0.0, 0.0], "O128": [-1.2, 0.62, -0.17], "O106": [1.12, 0.79, 0.17], "Hf83": [0.03, -2.11, 0.95], "Hf138": [1.7, -0.33, -1.71], "O76": [0.51, 1.36, -2.32], "O145": [2.13, -1.81, -0.1], "O172": [1.48, -1.01, 2.17], "O109": [-1.57, -1.08, 2.16], "O188": [-0.29, 1.69, 2.34], "Hf193": [-1.18, 2.23, -1.6], "Hf164": [-2.93, -0.8, 0.58], "O123": [-1.9, -2.45, 0.07], "O100": [-0.07, 3.18, -0.04], "Hf80": [1.56, 0.93, 2.79], "O113": [1.1, -2.16, -2.35], "Hf174": [1.93, 2.86, -0.16]}}, "r²SCAN": {"bonds_angstrom": {"C205": {"O128": 1.29, "Hf138": 2.35, "Hf83": 2.46}}, "new_bonds_between_host_atoms_angstrom": {"O76–Hf124": 2.56, "Hf83–O123": 2.13, "O116–Hf185": 2.15, "Hf126–O187": 2.22, "O130–Hf164": 2.15}, "broken_bonds_angstrom": {"O123–Hf185": 3.53, "Hf126–O145": 3.24, "O128–Hf129": 3.45}, "largest_move_of_a_host_atom_angstrom": {"within 5 Å": 1.08, "beyond": 0.63}}, "r²SCAN's other form, which is the lowest in LAK": {"place": "9.3 Å from the electrode's outer plane at interface 2, in the amorphous HfO₂", "bonds_angstrom": {"C205": {"O128": 1.37, "O106": 1.4, "Hf83": 2.31, "Hf138": 2.43}}, "new_bonds_between_host_atoms_angstrom": {"Hf83–O123": 2.14, "O113–Hf160": 2.27, "O116–Hf185": 2.13, "O130–Hf164": 2.17, "Hf138–O143": 2.19}, "broken_bonds_angstrom": {"Ru71–O183": 2.79, "O89–Hf157": 2.86, "Hf94–O116": 3.08, "Hf98–O143": 3.57, "O113–Hf146": 3.83, "Hf115–O178": 3.06, "O123–Hf185": 3.38, "O128–Hf129": 3.5, "Hf144–O147": 3.14}, "largest_move_of_a_host_atom_angstrom": {"within 5 Å": 1.45, "beyond": 0.82}}}, "other_minima_without_the_electronic_search": {"HSE06": [{"eV_higher": 0.13, "bonded_to": "two Hf and one O"}], "r²SCAN": [{"eV_higher": 0.21, "bonded_to": "two Hf and one O"}, {"eV_higher": 0.39, "bonded_to": "two Hf and one O", "spin_in_the_oxide_muB": 1.0}]}, "electrons": {"HSE06": {"oxide_edges_nearest_the_defect_in_the_clean_stack_eV": {"valence": -3.11, "conduction": 2.45}, "those_edges_as_the_layer_of_defects_shifts_them_eV": {"valence": -3.61, "conduction": 1.95}, "peaks_that_it_adds_in_that_gap": [{"eV": -3.27, "state": "filled", "states_on_the_near_atoms": 1.4, "mostly_on": ["C205", "O106", "O128"]}, {"eV": -1.18, "state": "filled", "states_on_the_near_atoms": 0.9, "mostly_on": ["C205", "O128", "O106"]}, {"eV": 1.08, "state": "empty", "states_on_the_near_atoms": 0.8, "mostly_on": ["C205", "Hf138"]}, {"eV": 1.62, "state": "empty", "states_on_the_near_atoms": 0.6, "mostly_on": ["Hf164"]}], "bader_electrons_gained_by_the_electrode": 1.16, "bader_charges": {"C205": 0.58, "O128": -1.31, "O106": -1.31, "Hf83": 2.66}, "their_changes_from_the_clean_stack": {"O128": 0.03, "O106": 0.05, "Hf83": -0.04}, "spin_on_the_near_atoms_muB": 0.94, "shift_of_the_oxide's_bands_eV_by_distance_from_that_interface": {"4 Å": -0.18, "6 Å": -0.44, "10 Å": -0.49, "13 Å": -0.46, "15 Å": -0.33}}, "LAK": {"oxide_edges_nearest_the_defect_in_the_clean_stack_eV": {"valence": -2.49, "conduction": 2.09}, "those_edges_as_the_layer_of_defects_shifts_them_eV": {"valence": -2.99, "conduction": 1.6}, "peaks_that_it_adds_in_that_gap": [{"eV": -2.75, "state": "filled", "states_on_the_near_atoms": 0.5, "mostly_on": ["C205", "O106", "Hf83"]}, {"eV": -0.96, "state": "filled", "states_on_the_near_atoms": 0.9, "mostly_on": ["C205", "O128", "O106"]}, {"eV": 0.63, "state": "empty", "states_on_the_near_atoms": 0.9, "mostly_on": ["C205", "Hf138"]}, {"eV": 1.24, "state": "empty", "states_on_the_near_atoms": 0.6, "mostly_on": ["Hf164"]}], "bader_electrons_gained_by_the_electrode": 1.2, "bader_charges": {"C205": 0.56, "O128": -1.32, "O106": -1.31, "Hf83": 2.67, "Hf138": 2.69}, "their_changes_from_the_clean_stack": {"O128": 0.02, "O106": 0.05, "Hf83": -0.03, "Hf138": -0.07}, "spin_on_the_near_atoms_muB": 0.94, "shift_of_the_oxide's_bands_eV_by_distance_from_that_interface": {"4 Å": -0.17, "6 Å": -0.44, "10 Å": -0.48, "13 Å": -0.44, "15 Å": -0.33}}, "r²SCAN": {"oxide_edges_nearest_the_defect_in_the_clean_stack_eV": {"valence": -2.43, "conduction": 2.02}, "those_edges_as_the_layer_of_defects_shifts_them_eV": {"valence": -2.84, "conduction": 1.61}, "peaks_that_it_adds_in_that_gap": [{"eV": -1.34, "state": "filled", "states_on_the_near_atoms": 1.8, "mostly_on": ["C205", "O128"]}, {"eV": 0.74, "state": "empty", "states_on_the_near_atoms": 1.8, "mostly_on": ["C205", "O128"]}], "bader_electrons_gained_by_the_electrode": 0.73, "bader_charges": {"C205": 0.04, "O128": -1.28, "Hf138": 2.66, "Hf83": 2.64}, "their_changes_from_the_clean_stack": {"O128": 0.04, "Hf138": -0.05, "Hf83": -0.02}, "spin_on_the_near_atoms_muB": 0.0, "shift_of_the_oxide's_bands_eV_by_distance_from_that_interface": {"4 Å": -0.21, "6 Å": -0.41, "10 Å": -0.34, "13 Å": -0.37, "15 Å": -0.17}}}, "run_times": ["search of the defect's forms with the learned potential PET-MAD (204 atoms): 486 s on 16 vCPUs (Intel Xeon).", "relaxation with r²SCAN, 10 runs (204 atoms): 102 to 2,441 s each on 16 vCPUs (AMD EPYC, AMD EPYC 9755, Intel Xeon, Intel Xeon 6975P-C).", "single point with r²SCAN, 6 runs (204 atoms): 378 to 4,435 s each on 16 vCPUs (AMD EPYC, AMD EPYC 9755, Intel Xeon, Intel Xeon 6975P-C).", "relaxations with a learned potential, and not DFT (204 atoms): 12 s on one shared H100.", "single point with HSE06, 2 runs (204 atoms): 426 to 1,235 s each on one H200.", "relaxation with HSE06 (204 atoms): 174 s on one H200.", "relaxation with HSE06, 12 runs (204 atoms): 2,968 to 10,290 s each on 32 vCPUs (AMD EPYC, AMD EPYC 9755, Intel Xeon).", "single point with HSE06, 2 runs (204 atoms): 405 to 426 s each on one H100.", "relaxation with HSE06 (204 atoms): 348 s on one H100.", "single point with LAK, 4 runs (204 atoms): 3,961 to 6,884 s each on 16 vCPUs (AMD EPYC, Intel Xeon)."]}